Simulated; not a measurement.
{"formula": "Cs3ReH8", "space_group": "I-42m", "property": "refractive index and optical absorption", "method": {"name": "r²SCAN by independent particles, moved to HSE06's gap, without excitons, local fields, phonons or spin–orbit coupling", "program": "dft", "known_error": "In our tests on 54 crystals with direct gaps over 1.2 eV, it missed the refractive index measured below the gap by 3% on average, while Abbe numbers were about a quarter too high, and absorption near the edge was often only half the measured."}, "notes": ["If p, d or f levels of Re form a band edge, spin–orbit coupling mixes them, which can brighten a weak or forbidden transition, though not one that parity forbids.", "The onsets share the error of HSE06's gap. In our tests on 150 semiconductors to which it gave 1 to 4 eV, HSE06 missed the measured gap by 0.3 eV on average, and was up to about 1 eV too narrow in ionic ones.", "The remaining notes are on the crystal's structure and ground state.", "The gap in r²SCAN is typically 20 to 30% too narrow, by our tests."], "structure": {"cell": {"a": 6.891, "c": 8.612}, "sites": [["Cs", "2a", 0, 0, 0], ["Cs", "4d", 0, 0.5, 0.25], ["Re", "2b", 0, 0, 0.5], ["H", "8i", 0.1, 0.1, 0.338], ["H", "8i", 0.173, 0.173, 0.5512]], "relaxed_in": "r²SCAN", "starting_structure": "a guess, made by putting other elements into another crystal's structure, and relaxing or resizing it with learned potentials"}, "values": {"refractive_index_at_long_wavelengths": 1.86, "electronic_permittivity": 3.46, "refractive_index_at_589_nm": 1.92, "refractive_index_at_589_nm_by_polarisation": {"across c": 1.94, "along c": 1.89}, "birefringence_at_long_wavelengths": 0.033, "birefringence_at_589_nm": 0.052, "abbe_number": 16, "onset_of_direct_absorption_at_1_per_μm_eV": 3.13, "onset_above_band_gap_eV": 0.2, "onset_of_direct_absorption_at_10_per_μm_eV": 3.33, "direct_absorption_at_589_nm_per_μm": 0, "efficiency_of_an_ideal_solar_cell_0.5_μm_thick_by_direct_absorption_percent": 3.3}, "ground_state": {"method": "r²SCAN", "program": "dft", "energy_above_hull_meV_per_atom": 0, "magnetic_order": "none"}, "notes_on_the_results": {"notes": ["Every transition is moved up by 0.72 eV, which makes the least direct gap 2.93 eV, as in HSE06. That is also its band gap.", "The transition across r²SCAN's least direct gap, at Γ, is forbidden or nearly so: its Kane energy 2|p|²/m is under 0.01 eV. The first transition at that point whose mean Kane energy is 1 eV or more lies 3.00 eV higher.", "The polarisations' onsets lie close together: their spread, from where one reaches 1 per μm to where all do, is 0.02 eV.", "Up to 10 eV, the mean ε₂, smoothed by 0.1 eV, has peaks of 1.3 at 3.4 eV, 5.2 at 6.8 eV and 3.5 at 8.5 eV.", "Sunlight (AM1.5G) offers 2.3 mA/cm² above the band gap of 2.93 eV, of which a film 500 nm thick on a mirror, with no reflection at its front, absorbs 1.4. With only the radiative loss of a perfect absorber with that gap, a film's efficiency would be 3.3%."]}, "run_times": {"this_property": ["HSE06 single point with band energies (12 atoms, 75 k-points, bands at 7 k-points): 20 s on 16 vCPUs (Intel Xeon).", "r²SCAN single point with independent-particle optics (12 atoms, 5×5×5 k-mesh, 72 bands, k·p interpolation between the k-points): 32 s on 4 vCPUs (Intel Xeon).", "r²SCAN single point with independent-particle optics (12 atoms, 5×5×5 k-mesh, 1 k-point for the optics, 24 empty bands): 18 s on 4 vCPUs (Intel Xeon).", "Together these used 8.7 vCPU-minutes."]}}